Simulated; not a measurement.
{"formula": "Cs2PuI4Cl2", "space_group": "C2/m", "property": "band gap", "method": {"name": "HSE06, without phonons or spin–orbit coupling", "program": "dft", "known_error": "We have no test on such magnets, and in our tests on four magnetic dioxides of actinides HSE06 missed the measured gap by 0.3 eV on average."}, "notes": ["Whether the gap is direct is judged in the zone of the magnetic cell, which is twice as large as the crystal's primitive cell and folds its bands.", "Spin–orbit coupling, which is left out, splits a partly filled f shell, and may change this gap markedly.", "The remaining notes are on the crystal's structure and ground state.", "A partly filled 5f shell has several states in r²SCAN, and a calculation can end in one that is up to 0.1 eV per atom above the lowest, with another gap and another ranking of the magnetic orders.", "r²SCAN puts the filled 5f levels of plutonium too high and the empty ones too low, so the real gap may be much wider than r²SCAN's, as it was by 1.5 to 2 eV in our tests of three dioxides.", "r²SCAN+rVV10 can choose the wrong magnetic order, or give one to a crystal that really has none."], "caution": "The crystal's structure or ground state is in some doubt; see the notes after the results.", "values": {"band_gap_eV": 1.55, "gap_type": "indirect", "least_direct_gap_eV": 1.6, "band_gap_with_spin_orbit_eV": null}, "structure": {"cell": {"a": 13.412, "b": 8.186, "c": 6.768, "beta": 98.62}, "sites": [["Cs", "4i", 0.3415, 0, 0.7033], ["Pu", "2a", 0, 0, 0], ["I", "8j", 0.1028, 0.2555, 0.785], ["Cl", "4i", 0.1482, 0, 0.29]], "relaxed_in": "r²SCAN+rVV10", "starting_structure": "a calculated one from the Alexandria database"}, "ground_state": {"method": "r²SCAN+rVV10", "program": "dft", "energy_above_hull_meV_per_atom": 20, "band_gap_eV": 0.77, "band_gap_with_spin_orbit_eV": 0.87, "magnetic_order": "antiferromagnetic", "kind_of_order_is_decided_in_this_method": false}, "notes_on_the_results": {"notes": ["HSE06 with spin–orbit coupling isn't set up here for magnets. The change that the coupling makes in r²SCAN+rVV10 would leave a gap of 1.65 eV, but what it does to this partly filled shell there needn't hold in HSE06.", "The remaining notes are on the crystal's structure and ground state.", "The ground state's moments on plutonium are the spins alone, without the orbital moments that spin–orbit coupling brings. The real moments on plutonium, and their order, may be quite different, or they may vanish.", "The magnetic order is undecided, since the orders that were compared may have ended in different structures or states.", "Against the structure on which the magnetic orders were first compared, the lowest one's relaxation strains the crystal by up to 2.7% and shifts atoms by up to 0.04 Å."]}, "run_times": {"this_property": ["HSE06 single point with band energies, 2 runs (18 atoms, 12 k-points, bands at 9 k-points, spin-polarised): 21 to 48 min each on 32 vCPUs (Intel Xeon).", "PBEsol+U single point, with its SCF unconverged (18 atoms, 6 k-points, spin-polarised): 2.1 min on 4 vCPUs (Intel Xeon).", "PBEsol+U single point, 2 runs (18 atoms, 6 k-points, spin-polarised): 44 s to 10 min each on 4 vCPUs (Intel Xeon).", "PBEsol+U search for the lowest filling of the orbitals (18 atoms, 6 k-points, spin-polarised, light settings): 11 min on 4 vCPUs (Intel Xeon).", "Together these used 39 vCPU-hours."]}}